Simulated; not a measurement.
{"material": "A free film of rutile (P4₂/mnm) TiO2 with (110) faces, 6 layers of cations thick, in a 2×1 cell, at its crystal's own lattice, bare, doped with 1 × (1 Ta for Ti and 1 N for O) in the cell", "series": ["A free film of rutile (P4₂/mnm) TiO2 with (110) faces, 6 layers of cations thick, in a 2×1 cell, at its crystal's own lattice, bare, doped with 1 × (a dopant's neutral group) in the cell. What changes is the dopant.", "A free film of TiO2, 6 layers of cations thick, with 4 in each, at its crystal's own lattice, doped with 1 × (1 Ta for Ti and 1 N for O) in the cell. What changes is the phase and its face."], "method": "Plane-wave PAW DFT in VASP 6.6.1, with static nuclei and a 600 eV cutoff, on a neutral periodic film of Ti23TaO47N with 14 Å of vacuum and a dipole correction. It was cut from the crystal's r²SCAN+rVV10 structure (indexed on a cell of 4.584, 4.584 and 2.951 Å at 90.0°, 90.0° and 90.0°), with a face of 5.901 × 6.483 Å at 90.0°. Energies are on a 2×1 k-mesh that is shifted off Γ. Levels are on a 2×2 one with Γ, which can miss a band's edge, and so are HSE06's energies, as differences from r²SCAN+rVV10's. One-shot HSE06 is HSE06's energy and levels on r²SCAN+rVV10's orbitals, without self-consistency. There is no vibrational energy, substrate or electrode. The cell has 24 cation sites, 4 in each layer, so the dopants aren't dilute. At each depth the learned potential PET-MAD, with an electrostatic term of ours, searched their sites and surroundings, from the undoped film's r²SCAN+rVV10 structure. The dopants stay in the named layers of cations, or for an anion beside them, and anything that only balances their charge may lie about a layer further. The middle is only 2 layers under a face's, so it isn't the bulk. It is both central layers, which dopants may share, so the sign of the vacuum's step there can depend on which the search took. r²SCAN+rVV10 relaxed the lowest few, with every atom free and steps from PET-MAD, and the other functionals' values are single points on the lowest that keeps the phase, or failing that the lowest. For the solution energy the undoped film takes up 1 cation of monoclinic TaON and gives off 1 cation of rutile TiO2. By our own mark, a doped film keeps its phase if the bonds of the half of its cations that lie furthest from the dopants are, as vectors, within 0.16 Å of the undoped film's on average.", "known_errors": ["r²SCAN+rVV10's segregation energies, against 4 estimated from annealed surfaces (Y in ZrO2 and Al2O3, Ca in MgO and Mg in Al2O3): 143% off on average (our mark is 50%), and 3 are too large in size; 4 of 4 have the right sign. This missed our marks. Their trends across dopants, and the solution energies, are unchecked.", "The crystals' ionisation energies in HSE06, one-shot or self-consistent, against 9 from photoemission on oxides and GaN: 7% off on average (our mark is 10%), and 3 are too large in size; the changes between them are 71% off (mark 50%), and 24 of 27 go the right way. This missed our marks.", "A search with twice the effort, from another seed, found a lower form, by over 0.05 eV a cell, in 3 of 35 of the dopants' depths that keep their phase. The largest gain was 1.05 eV a cell, or 70% of their mean solution energy.", "In PBEsol, Quantum ESPRESSO's energies for each area differ from VASP's by 1.1% on average, in 82 of our bare films.", "On average over the 83 of our bare TiO2 films that had both, one-shot HSE06 differs from self-consistent HSE06 by 1.2% in the energy for each area, -0.04 eV (-0.4%) in the ionisation energy and +0.40 eV (+10.1%) in the gap.", "All these functionals put the anatase, brookite and α-PbO₂-type crystals under rutile, but calorimetry has the first two 27 and 7 meV per cation over it (Ranade et al., 2002), so comparisons of TiO2's phases are biased against rutile.", "A dopant's own empty level may be further off. One-shot gaps are wider than self-consistent ones by 10% in TiO2, 32% in CeO2, and within 5% of them in our other compounds that had both.", "A doped film often has several nearly tied forms, and which is lowest can change the vacuum's step by 1 eV, or as much as its whole size."], "thickness_at_the_crystal's_density_nm": 1.94, "segregation_energy_eV_per_Ta": {"about": "The film's energy with the dopants there, over that with them in its middle.", "in the top layer": {"r²SCAN+rVV10": -0.37, "r²SCAN": -0.358, "PBEsol": -0.344, "LDA": -0.423, "one-shot HSE06": -0.376, "methods_agree_on_the_sign": "yes"}, "in the second layer": {"r²SCAN+rVV10": -0.123, "r²SCAN": -0.113, "PBEsol": -0.114, "LDA": -0.151, "one-shot HSE06": -0.121, "methods_agree_on_the_sign": "yes"}}, "about_the_edges": "Against the vacuum beside each face. The film's own edges are its last filled and first empty levels, wherever in the film they lie.", "the_undoped_film's_own_edges_eV": {"r²SCAN+rVV10": {"top": {"ionisation_energy": 7.62, "electron_affinity": 5.25}, "bottom": {"ionisation_energy": 7.62, "electron_affinity": 5.26}, "gap": 2.36}, "one-shot HSE06": {"top": {"ionisation_energy": 8.31, "electron_affinity": 4.34}, "bottom": {"ionisation_energy": 8.31, "electron_affinity": 4.35}, "gap": 3.97}}, "about_the_sites": "Coordinations are Hoppe's effective ones, with their weighted bond lengths, and charges are Bader's.", "with_the_dopants": {"in the top layer": {"search": "PET-MAD relaxed 572 starts, of which 0 left the phase, and r²SCAN+rVV10 relaxed 3. The others ended +0.06 and +0.11 eV from this one.", "r²SCAN+rVV10_change_in_the_bonds_far_from_them_A": 0.01, "that_change_in_each_layer_from_the_top_A": [0.06, 0.08, 0.04, 0.02, 0.01, 0.0], "solution_energy_eV_per_Ta": {"r²SCAN+rVV10": 0.286, "r²SCAN": 0.264, "PBEsol": 0.335, "LDA": 0.251, "one-shot HSE06": 0.263, "methods_agree_on_the_sign": "yes"}, "change_from_the_undoped_film_in_the_top's_vacuum_over_the_bottom's_eV": {"r²SCAN+rVV10": -0.28, "r²SCAN": -0.28, "PBEsol": -0.24, "LDA": -0.25}, "the_film's_own_edges_eV": {"r²SCAN+rVV10": {"top": {"ionisation_energy": 7.15, "electron_affinity": 5.0}, "bottom": {"ionisation_energy": 7.43, "electron_affinity": 5.28}, "gap": 2.15}, "one-shot HSE06": {"top": {"ionisation_energy": 7.67, "electron_affinity": 4.08}, "bottom": {"ionisation_energy": 7.96, "electron_affinity": 4.37}, "gap": 3.58}}, "r²SCAN+rVV10_sites": [{"what": "Ta", "depth_under_the_top_layer_A": -0.22, "coordination": 5.8, "bond_A": 1.971, "bader_charge_e": 2.94}, {"what": "N", "depth_under_the_top_layer_A": 2.0, "distances_to_those_before_A": [4.19], "as": "1 N on 3 cations at 1.91 Å, -1.34 e"}]}, "in the second layer": {"search": "PET-MAD relaxed 572 starts, of which 0 left the phase, and r²SCAN+rVV10 relaxed 3. The others ended +0.05 and +0.18 eV from this one.", "r²SCAN+rVV10_change_in_the_bonds_far_from_them_A": 0.01, "that_change_in_each_layer_from_the_top_A": [0.02, 0.07, 0.03, 0.01, 0.01, 0.0], "solution_energy_eV_per_Ta": {"r²SCAN+rVV10": 0.533, "r²SCAN": 0.509, "PBEsol": 0.566, "LDA": 0.523, "one-shot HSE06": 0.517, "methods_agree_on_the_sign": "yes"}, "change_from_the_undoped_film_in_the_top's_vacuum_over_the_bottom's_eV": {"r²SCAN+rVV10": 0.11, "r²SCAN": 0.11, "PBEsol": 0.11, "LDA": 0.11}, "the_film's_own_edges_eV": {"r²SCAN+rVV10": {"top": {"ionisation_energy": 7.55, "electron_affinity": 5.39}, "bottom": {"ionisation_energy": 7.44, "electron_affinity": 5.28}, "gap": 2.17}, "one-shot HSE06": {"top": {"ionisation_energy": 8.14, "electron_affinity": 4.47}, "bottom": {"ionisation_energy": 8.03, "electron_affinity": 4.36}, "gap": 3.68}}, "r²SCAN+rVV10_sites": [{"what": "Ta", "depth_under_the_top_layer_A": 3.13, "coordination": 5.6, "bond_A": 1.976, "bader_charge_e": 2.88}, {"what": "N", "depth_under_the_top_layer_A": 3.28, "distances_to_those_before_A": [1.95], "as": "1 N on 3 cations at 1.91 Å, -1.41 e"}]}, "in the middle": {"search": "PET-MAD relaxed 572 starts, of which 0 left the phase, and r²SCAN+rVV10 relaxed 3. The others ended +0.03 and +0.04 eV from this one.", "r²SCAN+rVV10_change_in_the_bonds_far_from_them_A": 0.01, "that_change_in_each_layer_from_the_top_A": [0.0, 0.01, 0.03, 0.06, 0.01, 0.0], "solution_energy_eV_per_Ta": {"r²SCAN+rVV10": 0.656, "r²SCAN": 0.622, "PBEsol": 0.68, "LDA": 0.673, "one-shot HSE06": 0.639, "methods_agree_on_the_sign": "yes"}, "change_from_the_undoped_film_in_the_top's_vacuum_over_the_bottom's_eV": {"r²SCAN+rVV10": -0.12, "r²SCAN": -0.13, "PBEsol": -0.13, "LDA": -0.13}, "the_film's_own_edges_eV": {"r²SCAN+rVV10": {"top": {"ionisation_energy": 7.34, "electron_affinity": 5.25}, "bottom": {"ionisation_energy": 7.46, "electron_affinity": 5.38}, "gap": 2.09}, "one-shot HSE06": {"top": {"ionisation_energy": 7.87, "electron_affinity": 4.33}, "bottom": {"ionisation_energy": 8.0, "electron_affinity": 4.46}, "gap": 3.54}}, "r²SCAN+rVV10_sites": [{"what": "Ta", "depth_under_the_top_layer_A": 9.98, "coordination": 5.9, "bond_A": 1.984, "bader_charge_e": 2.9}, {"what": "N", "depth_under_the_top_layer_A": 8.61, "distances_to_those_before_A": [2.01], "as": "1 N on 3 cations at 1.93 Å, -1.40 e"}]}}, "r²SCAN+rVV10_structure_with_the_dopants_in_the_top_layer": {"cell_A": [[5.901, 0.0, 0.0], [0.0, 6.483, 0.0], [0.0, 0.0, 33.0]], "fractional_positions": {"O": "0.9942 0.0003 0.7875; 0.5059 0.0003 0.7874; 0.2459 0.6901 0.7517; 0.2460 0.3104 0.7517; 0.7542 0.3091 0.7505; 0.7542 0.6916 0.7505; 0.4973 0.0003 0.7092; 0.0025 0.0004 0.7092; 0.9999 0.5001 0.6861; 0.7506 0.8055 0.6479; 0.7505 0.1948 0.6479; 0.2489 0.8055 0.6477; 0.2489 0.1948 0.6477; 0.9993 0.5001 0.6080; 0.4998 0.5001 0.6075; 0.4998 0.0000 0.5881; 0.9995 0.0000 0.5879; 0.2501 0.6963 0.5483; 0.2502 0.3037 0.5483; 0.7490 0.3037 0.5483; 0.7488 0.6963 0.5483; 0.9996 0.0000 0.5108; 0.4995 0.0000 0.5108; 0.9994 0.5001 0.4880; 0.4995 0.5001 0.4877; 0.7495 0.8056 0.4499; 0.7495 0.1946 0.4499; 0.2495 0.1946 0.4499; 0.2496 0.8056 0.4499; 0.4996 0.5001 0.4108; 0.9995 0.5001 0.4106; 0.9996 0.0000 0.3899; 0.4996 0.0000 0.3899; 0.2494 0.6983 0.3502; 0.2495 0.3017 0.3502; 0.7496 0.6983 0.3502; 0.7497 0.3017 0.3502; 0.4996 0.0000 0.3125; 0.9996 0.0000 0.3125; 0.4996 0.5000 0.2897; 0.9996 0.5000 0.2896; 0.2495 0.1883 0.2480; 0.7495 0.1883 0.2480; 0.2495 0.8116 0.2480; 0.7495 0.8116 0.2480; 0.9996 0.4999 0.2125; 0.4996 0.4999 0.2125", "Ti": "0.7508 0.0003 0.7534; 0.9947 0.5002 0.7396; 0.5025 0.5003 0.7392; 0.4999 0.0000 0.6511; 0.9996 0.0003 0.6511; 0.2568 0.5000 0.6442; 0.7432 0.5002 0.6439; 0.2498 0.9995 0.5516; 0.7498 0.9996 0.5516; 0.9997 0.4996 0.5459; 0.4997 0.4998 0.5439; 0.9994 0.0001 0.4542; 0.4993 0.0002 0.4541; 0.7514 0.5002 0.4466; 0.2488 0.5002 0.4464; 0.7496 0.9998 0.3551; 0.2496 0.9998 0.3550; 0.4996 0.4998 0.3449; 0.9996 0.4998 0.3447; 0.4996 0.0000 0.2583; 0.9996 0.0000 0.2583; 0.2497 0.5000 0.2446; 0.7495 0.5000 0.2446", "Ta": "0.2496 0.0003 0.7529", "N": "0.4989 0.5002 0.6856"}}, "run_times": ["a crystal's r²SCAN+rVV10 relaxation in VASP, with steps from PET-MAD (6 atoms): 218 s on 8 vCPUs (AMD EPYC).", "a search of the faces with the learned potential PET-MAD, 4 runs (36 to 72 atoms): 146 to 462 s each on 16 vCPUs (AMD EPYC).", "a film's r²SCAN+rVV10 relaxation in VASP, with steps from PET-MAD, 17 runs (36 to 72 atoms): 1,017 to 2,886 s each on 16 vCPUs (AMD EPYC, Intel Xeon).", "a search of the dopants' sites with the learned potential PET-MAD, 12 runs (72 atoms): 117 to 282 s each on 32 vCPUs (AMD EPYC, Intel Xeon).", "a film's single points in VASP, in r²SCAN+rVV10, r²SCAN, PBEsol and the LDA, with Bader's charges by critic2, 4 runs (72 atoms): 2,130 to 3,639 s each on 16 vCPUs (AMD EPYC, Intel Xeon).", "a film's one-shot HSE06 single point in VASP, after one in r²SCAN+rVV10, 4 runs (72 atoms): 2,162 to 3,996 s each on 16 vCPUs (AMD EPYC, Intel Xeon).", "a crystal's single points in VASP, in r²SCAN+rVV10, r²SCAN, PBEsol and the LDA, with Bader's charges by critic2, 2 runs (6 to 12 atoms): 165 to 170 s each on 8 vCPUs (AMD EPYC).", "a crystal's one-shot HSE06 single point in VASP, after one in r²SCAN+rVV10, 3 runs (6 to 12 atoms): 145 to 351 s each on 8 vCPUs (AMD EPYC, Intel Xeon).", "a crystal's r²SCAN+rVV10 relaxation in VASP, with steps from PET-MAD (12 atoms): 356 s on 16 vCPUs (Intel Xeon).", "a crystal's single points in VASP, in r²SCAN+rVV10, r²SCAN, PBEsol and the LDA, with Bader's charges by critic2 (12 atoms): 302 s on 16 vCPUs (AMD EPYC)."]}